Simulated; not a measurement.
{"formula": "FeSc2PuO8", "space_group": "Cmmm", "property": "magnetic ground state among collinear orders", "method": {"name": "r²SCAN+U (U = 2.5 eV on Fe)", "program": "dft", "known_error": "On oxides and halides with a U in our tests, it told rightly whether a magnet has a net moment or is an antiferromagnet in 158 of 184, missed measured ordered moments by 0.3 μB on average, and gave an order to 10 of 11 that really have none."}, "notes": ["The moments are spins alone, and a site's is that within a sphere whose radius is about 0.4 of its atom's shortest bond.", "A label such as O1 counts that element's sites, in the structure's order.", "The values with spin–orbit coupling rest on a further run, with no atom moved and the spins started along c. All the others leave it out. A small change in an actinide's spin doesn't show that the coupling matters little.", "A partly filled 5f shell has several states in r²SCAN, and a calculation can end in one that is up to 0.1 eV per atom above the lowest, with another gap and another ranking of the magnetic orders.", "The moments on plutonium are the spins alone, without the orbital moment, which opposes the spin and is usually as large or larger. The real moments on plutonium, and their order, may be quite different, or they may vanish.", "r²SCAN puts the filled 5f levels of plutonium too high and the empty ones too low, so the real gap may be much wider than r²SCAN's, as it was by 1.5 to 2 eV in our tests of three dioxides.", "With spin–orbit coupling a gap in r²SCAN+U is usually too narrow, so it needn't be nearer the real one than the gap without."], "caution": "Some of these results are doubtful; see the notes after them.", "structure": {"cell": {"a": 6.588, "b": 6.871, "c": 6.421}, "sites": [["Fe", "2a", 0, 0, 0], ["Sc", "4l", 0, 0.5, 0.2328], ["Pu", "2d", 0, 0, 0.5], ["O", "4g", 0.2944, 0, 0], ["O", "4h", 0.2986, 0, 0.5], ["O", "8n", 0, 0.1888, 0.259]], "relaxed_in": "r²SCAN+U (U = 2.5 eV on Fe)", "starting_structure": "a calculated one from the Alexandria database"}, "values": {"magnetic_order": "antiferromagnetic", "kind_of_order_is_decided_in_this_method": true, "net_moment_μB_per_formula_unit": 0.0, "site_moments_μB": {"Fe": [3.93, -3.93], "Pu": [1.22, -1.22], "O1": [0.1, -0.1], "O2": [0.05, -0.05]}, "with_spin_orbit": {"sizes_of_spin_moments_μB": {"Fe": 3.93, "Pu": 1.11}}, "without_it_on_the_same_k_points": {"sizes_of_spin_moments_μB": {"Fe": 3.93, "Pu": 1.22}}, "list_of_orders": [{"order": "the ground state's order (spins opposed in none of the Fe–Pu pairs at 3.21 Å and half of the Fe–Fe pairs at 4.76 Å)", "energy_meV_per_magnetic_atom": -1.5}, {"order": "parallel spins", "energy_meV_per_magnetic_atom": 0}, {"order": "spins opposed in none of the Fe–Pu pairs at 3.21 Å and all of the Fe–Fe pairs at 4.76 Å", "energy_meV_per_magnetic_atom": 0.4}, {"order": "spins opposed in all of the Fe–Pu pairs at 3.21 Å and half of the Fe–Fe pairs at 4.76 Å", "energy_meV_per_magnetic_atom": 16.1}, {"order": "Fe opposed to Pu (spins opposed in all of the Fe–Pu pairs at 3.21 Å and none of the Fe–Fe pairs at 4.76 Å)", "energy_meV_per_magnetic_atom": 21}]}, "ground_state": {"method": "r²SCAN+U", "program": "dft", "energy_above_hull_meV_per_atom": 66}, "notes_on_the_results": {"notes": ["By their coarse meshes of k-points, the list's energies can be several meV off.", "Spins are parallel out to 3.21 Å, and opposed in half of the Fe–Fe pairs at 4.76 Å and in half of the Pu–Pu pairs at 4.76 Å. The spins form alternating (110) layers, 4.8 Å apart.", "This is the lowest state found from ten collinear starts. The list's distances and energies, per Fe or Pu atom, are from rougher runs with fewer k-points, on the structure relaxed from parallel spins. With the full k-points, and relaxed only where that promised a gain, this state lies 1.5 meV per Fe or Pu atom below parallel spins. Relaxing this order promised next to no gain, so its structure is the one to which the parallel start relaxed. The list leaves out further states, from +8.5 up."]}}